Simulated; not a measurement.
{"formula": "K6FeS4", "space_group": "P6_3mc", "property": "Bader charges", "method": {"name": "r²SCAN+rVV10, with Bader's analysis of the density", "program": "our DFT code", "known_error": "In our tests on over 100 crystals, our DFT code's and VASP's mean charges of an element differed by 0.01 e in the median, and by about 0.3 e at most, in perchlorates, where our DFT code's match a calculation with all the electrons."}, "notes": ["A Bader charge is not an oxidation state: in a salt it's usually smaller, and in an alloy it also counts how the atoms share the space.", "Our own script averages the atoms' charges, and gives any maximum of the density on a bond between two like atoms of a non-metal or metalloid to those atoms.", "The remaining notes are on the crystal's structure and ground state.", "Without a U, the gap in r²SCAN+rVV10 of a compound with moments on an open d shell can be several times too narrow.", "r²SCAN+rVV10 can choose the wrong magnetic order, or give one to a crystal that really has none.", "r²SCAN puts the magnetic metals Cr, Fe and Co too low in energy beside many of their compounds, so this crystal's energy above the hull may be too high."], "caution": "The crystal's structure or ground state is in some doubt; see the notes after the results.", "values": {"mean_charges_e": {"K": 0.78, "Fe": 1.0, "S": -1.42}, "mean_basin_volumes_Å3": {"K": 22.1, "Fe": 13.6, "S": 38.8}}, "structure": {"cell": {"a": 9.743, "c": 7.571}, "sites": [["K", "6c", 0.1468, 0.8532, 0], ["K", "6c", 0.4719, 0.5281, 0.3205], ["Fe", "2b", "1/3", "2/3", 0.7035], ["S", "2b", "1/3", "2/3", 0.022], ["S", "6c", 0.1981, 0.8019, 0.607]], "relaxed_in": "r²SCAN+rVV10", "starting_structure": "a guess, made by putting other elements into another crystal's structure, and relaxing or resizing it with learned potentials"}, "ground_state": {"method": "r²SCAN+rVV10", "program": "our DFT code", "energy_above_hull_meV_per_atom": 26, "magnetic_order": "antiferromagnetic", "kind_of_order_is_decided_in_this_method": false}, "notes_on_the_results": {"notes": ["The basins leave out 3% of the cell, where the density is under 0.001 electrons per bohr³.", "The remaining notes are on the crystal's structure and ground state.", "A distortion to a lower symmetry strains the crystal by up to 0.3% and shifts atoms by up to 0.05 Å, which is averaged out in the structure that is given."]}, "run_times": {"this_property": ["Our DFT code, r²SCAN+rVV10 single point with Bader charges (44 atoms, 40 k-points, spin-polarised): 6.7 min on 16 vCPUs (Intel Xeon)."]}}